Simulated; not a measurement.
{"formula": "GdH3", "space_group": "P6_3/mmc", "property": "band gap", "method": {"name": "HSE06, without phonons or spin–orbit coupling", "program": "dft"}, "notes": ["Whether the gap is direct is judged in the zone of the magnetic cell, which is 4 times as large as the crystal's primitive cell and folds its bands.", "HSE06 with spin–orbit coupling isn't set up here for magnets.", "The remaining notes are on the crystal's structure and ground state.", "A real form can lie above another if it is made at high pressure or temperature. DFT can also misrank two forms, as r²SCAN puts rutile above anatase, and hcp Co above bcc.", "r²SCAN can choose the wrong magnetic order, or give one to a crystal that really has none."], "caution": "The crystal's structure or ground state is in some doubt; see the notes after the results.", "values": {"band_gap_eV": 0.22, "gap_type": "indirect", "least_direct_gap_eV": 0.59, "band_gap_with_spin_orbit_eV": null}, "measured": ["Measured on GdH3 (P-3c1): optical gap 2.55 eV (at an unstated temperature, by optical transmission, on a film)."], "structure": {"cell": {"a": 3.72, "c": 6.701}, "sites": [["Gd", "2c", "1/3", "2/3", 0.25], ["H", "2b", 0, 0, 0.25], ["H", "4f", "1/3", "2/3", 0.5931]], "relaxed_in": "r²SCAN", "starting_structure": "a calculated one from the Materials Project"}, "ground_state": {"method": "r²SCAN", "program": "dft", "energy_above_hull_meV_per_atom": 6, "band_gap_eV": 0.06, "magnetic_order": "antiferromagnetic", "kind_of_order_is_decided_in_this_method": false}, "notes_on_the_results": {"notes": ["The remaining notes are on the crystal's structure and ground state.", "The crystal lies 6 meV per atom above another structure of this formula, a measured one (COD 1520968) in space group P-3c1.", "The magnetic order is undecided, since the lowest states are too close to rank with confidence."], "on_the_method": {"known_error": "In our tests on 27 semiconductors to which it gave under 1 eV, HSE06 missed the measured gap by 0.2 eV on average."}}, "run_times": {"this_property": ["HSE06 single point with band energies, 3 runs (32 atoms, 36 k-points, spin-polarised): from 54 s (bands at 4 k-points) to 89 s (bands at 12 k-points) on 16 vCPUs (AMD EPYC), summing to 3.6 min.", "PBEsol+U single point, 2 runs (32 atoms, 8 k-points, spin-polarised): 9 to 16 s each on 4 vCPUs (AMD EPYC).", "PBEsol+U search for the lowest filling of the orbitals (32 atoms, 8 k-points, spin-polarised, light settings): 2.1 min on 4 vCPUs (AMD EPYC).", "HSE06 single point with band energies (32 atoms, 36 k-points, bands at 4 k-points, spin-polarised): 4.8 min on 16 vCPUs (AMD EPYC).", "Together these used 2.4 vCPU-hours."]}}